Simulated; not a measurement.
{"formula": "EuRu2Si2", "space_group": "I4/mmm", "property": "Mössbauer parameters", "of": {"nucleus": "151Eu"}, "method": {"name": "r²SCAN", "program": "dft", "known_error": "In our tests its isomer shifts missed 26 measured ones by 1.3 mm/s on average, of a range of 14."}, "notes": ["The parameters are for atoms at rest. Velocities are for the γ ray of 21.54 keV. The coupling is eQVzz, for the ground level's tabulated quadrupole moment Q of +903 mb (Stone, IAEA, INDC(NDS)-0833, 2021).", "The isomer shift is against EuF₃, from the density at the nucleus by a straight line that is fitted to the measured shifts of 26 sites. It spreads the shifts of Eu(II) about half as widely again as they are measured. For Eu(III) it has held only in oxides and a fluoride. Beside Cl and Br, r²SCAN left that ion partly divalent, and its shift 4 mm/s too low. We haven't compared this nucleus's calculated couplings with measured ones.", "Spin–orbit coupling is left out, which can move the gradients at and beside Eu. In our tests it moved some heavy elements' by next to nothing, and Bi's in Bi₂Se₃ by over half.", "The gradients are those of the magnetic state, whose order, uneven filling of the orbitals or slight distortion can give a site a gradient or an asymmetry that the structure's symmetry forbids.", "In a metal, Eu that is really trivalent or of intermediate valence can come out too nearly divalent, with a shift that is several mm/s too low.", "The remaining notes are on the crystal's structure and ground state.", "r²SCAN puts Eu's filled 4f levels too high, which narrows the gap of a compound of divalent Eu or closes it, and its volume can be 5% too small. It also binds trivalent Eu too weakly, by about 0.6 eV for each Eu atom beyond its usual error, in our test against measurement.", "r²SCAN can choose the wrong magnetic order in a metal."], "values": {"sites": {"Eu": {"isomer_shift_mm_per_s": -6.2, "quadrupole_coupling_mm_per_s": -24.61, "Vzz_1e21_V_per_m2": -19.6, "asymmetry": 0, "Vzz_axis": "along c (towards a neighbouring Si)"}}}, "structure": {"cell": {"a": 4.206, "c": 9.829}, "sites": [["Eu", "2a", 0, 0, 0], ["Ru", "4d", 0, 0.5, 0.25], ["Si", "4e", 0, 0, 0.3604]], "relaxed_in": "r²SCAN", "starting_structure": "a calculated one from the Materials Project"}, "ground_state": {"method": "r²SCAN", "program": "dft", "energy_above_hull_meV_per_atom": 0, "magnetic_order": "ferromagnetic"}, "notes_on_the_results": {"notes": ["No hyperfine field is given, since in our tests at Eu and Gd its contact part was 3 to 8 times the whole measured field."]}, "run_times": {"this_property": ["r²SCAN single point with electric field gradients (5 atoms, 4,800 k-points, spin-polarised): 38 s on 16 vCPUs (AMD EPYC).", "r²SCAN single point with electric field gradients (5 atoms, 2,025 k-points, spin-polarised): 55 s on 4 vCPUs (AMD EPYC).", "Together these used 14 vCPU-minutes."]}}